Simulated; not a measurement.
{"formula": "C2O5F2", "space_group": "P4_12_12", "property": "refractive index and optical absorption", "method": {"name": "r²SCAN+rVV10 by independent particles, moved to HSE06's gap, without excitons, local fields, phonons or spin–orbit coupling", "program": "dft", "known_error": "In our tests on three crystals of molecules or rare-gas atoms the refractive index was 6 to 9% too high, partly because their relaxed cells are denser than the measured ones."}, "notes": ["The onsets rest on HSE06's gap, which is too narrow in such crystals, and leave out excitons, which lower a real edge and so take back much of that error, or reverse it. In our two tests, that gap lay 0.3 and 0.4 eV above the measured edge of absorption.", "Coordinates of k are in the reciprocal axes of the conventional cell.", "The remaining notes are on the crystal's structure and ground state.", "In a crystal of molecules, the gap in r²SCAN+rVV10 was typically 35 to 45% narrower than by G₀W₀ in our tests."], "values": {"refractive_index_at_long_wavelengths": 1.51, "electronic_permittivity": 2.29, "refractive_index_at_589_nm": 1.52, "refractive_index_at_589_nm_by_polarisation": {"across c": 1.52, "along c": 1.53}, "birefringence_at_long_wavelengths": 0.018, "birefringence_at_589_nm": 0.018, "abbe_number": 75, "onset_of_direct_absorption_at_1_per_μm_eV": 7.26, "onset_above_band_gap_eV": 0.06, "onset_of_direct_absorption_at_10_per_μm_eV": 7.62, "direct_absorption_at_589_nm_per_μm": 0, "efficiency_of_an_ideal_solar_cell_0.5_μm_thick_by_direct_absorption_percent": 0.0}, "structure": {"cell": {"a": 5.997, "c": 11.788}, "sites": [["C", "8b", 0.2004, 0.2644, 0.204], ["O", "4a", 0.6455, 0.6455, 0], ["O", "8b", 0.0797, 0.165, 0.2872], ["O", "8b", 0.1427, 0.3352, 0.1153], ["F", "8b", 0.0952, 0.7711, 0.0056]], "relaxed_in": "r²SCAN+rVV10", "starting_structure": "a calculated one from the Materials Cloud three-dimensional crystals database, as copied in the data set Massive Atomic Diversity"}, "ground_state": {"method": "r²SCAN+rVV10", "program": "dft", "energy_above_hull_meV_per_atom": 286, "magnetic_order": "none"}, "notes_on_the_results": {"notes": ["Every transition is moved up by 1.86 eV, which makes the least direct gap 7.24 eV, as in HSE06. The band gap in HSE06 is 7.20 eV, and without phonons nothing is absorbed between the two.", "The transition across r²SCAN+rVV10's least direct gap, at a point near k = (0.38, 0.38, 0), is forbidden or nearly so: its Kane energy 2|p|²/m is under 0.01 eV. The first transition at that point whose mean Kane energy is 1 eV or more lies 2.35 eV higher.", "Some polarisation reaches 1 per μm at 7.26 eV, and at 7.58 eV all of them do, a spread of 0.32 eV. By axis, it is first reached at 7.26 eV across c and 7.58 eV along c.", "Up to 14 eV, the mean ε₂, smoothed by 0.1 eV, has 7 peaks, of which the lowest in energy and the most prominent are 0.40 at 7.7 eV, 2.7 at 9.7 eV, 5.2 at 10.7 eV and 2.8 at 11.7 eV."]}, "run_times": {"this_property": ["HSE06 single point with band energies (36 atoms, 18 k-points, bands at 7 k-points): 50 s on 16 vCPUs (AMD EPYC).", "r²SCAN+rVV10 single point with independent-particle optics (36 atoms, 75 k-points, 201 bands, k·p interpolation between the k-points): 64 s on 16 vCPUs (Intel Xeon).", "r²SCAN+rVV10 single point with independent-particle optics (36 atoms, 75 k-points, 1 k-point for the optics, 63 empty bands): 22 s on 16 vCPUs (Intel Xeon).", "Together these used 36 vCPU-minutes."]}}